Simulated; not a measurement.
{"material": "amorphous Si₇₄Y₁₅Ge₁₁ oxide", "nominal_atomic_percent": {"Ge": 3.76, "O": 65.81, "Si": 25.3, "Y": 5.13}, "how_its_cells_were_made": "The learned potential PET-MAD-S 1.6 cooled 6 melts of about 100 atoms (starting temperature 3900 to 4400 K) at 85 to 96 K/ps, with its pressure corrected to DFT's, to 45% of their starting temperature, and then to 300 K in a few ps. VASP, in r²SCAN+rVV10 without spin, then relaxed each glass's atoms and volume at 0 K. Springs kept the hot anions from pairing. So fast a quench leaves more disorder than a real glass has, and the composition may really crystallise or unmix.", "cells": 6, "density": {"method": "The volume that VASP's r²SCAN+rVV10 gave after the learned potential's quench.", "known_error": "It was 4% from the measured density (root mean square) in 45 oxide glasses and dense films.", "g_per_cm3": 2.87}, "thermal_conductivity": {"method": "Calculated by the harmonic theory of Allen and Feldman, in r²SCAN+rVV10 without spin, by our plane-wave PAW DFT code. That relaxed each cell's atoms again at its volume, to 0.003 eV/Å, and found its force constants by perturbation theory, at 500 eV and Γ. They were interpolated to 4×4×4 wavevectors, with the long-ranged forces of the Born charges. A mode's diffusivity sums its couplings to the others by the heat flux, and we gave that sum's delta function a Gaussian's standard deviation of 1.4 meV, which is four spacings of the lower half of the modes. The modes have Bose–Einstein statistics, and the structure is frozen at every temperature. Anharmonicity, the long free paths of sound waves, any electrons' heat and a film's interfaces are left out.", "known_error": "It usually reads low, and it failed its check on films. For about 55 bulk oxide glasses at room temperature, it gave a median 0.8 of the measured value, and 0.65 to 1.1 for eight in ten. About a quarter of those were measured as diffusivities, which we multiplied by our own heat capacities. For 19 oxide and nitride films the median was 0.8 too, but that range was 0.5 to 1.6, and it predicted the changes between one laboratory's films no better than assuming none. In–Zn and In–Ga–Zn oxides read 0.45 to 0.75, and no oxide of Hf or Zr could be checked. Other temperatures are nearly unchecked, and the cold values can be much lower still, as Si₃N₄'s was at 100 K.", "numerical_tests": "In tests on three to fourteen oxide cells each, other k-points, a higher cutoff or HSE06 moved the value at 300 K by under 2%. Twice the atoms moved Al₂O₃'s by 2%, and SiO₂'s by −1 ± 8%. VASP's force constants, with our own sum, agreed within 3% in two cells.", "cautions": ["Some of these results are doubtful; see the notes after them."], "at_300_k_w_per_m_k": 0.758, "its_standard_error_over_the_cells": 0.02, "by_cell_at_300_k_w_per_m_k": {"1": 0.704, "2": 0.82, "3": 0.723, "4": 0.714, "5": 0.814, "6": 0.775}, "thermal_diffusivity_at_300_k_mm2_per_s": 0.42, "by_temperature_w_per_m_k": {"100 K": 0.41, "150 K": 0.549, "200 K": 0.642, "250 K": 0.708, "300 K": 0.758, "400 K": 0.828, "500 K": 0.872, "600 K": 0.902}, "notes_on_the_results": {"cautions": ["In cell 6, some interpolated modes away from Γ are imaginary, and are left out."]}}, "minimum_thermal_conductivity": {"method": "Cahill and Pohl's formula, for comparison, with the speeds of sound from Voigt's averages of VASP's r²SCAN+rVV10 elastic constants. For those a learned potential proposed how the ions follow a strain.", "known_error": "For about 75 oxides and nitrides, the value at 300 K was a median 1.0 times the measured one, and 0.7 to 1.6 for eight in ten. Such cells' Young's moduli average about a fifth under the measured ones, so the speeds are probably a tenth low.", "longitudinal_and_transverse_speeds_km_per_s": [5.24, 3.03], "at_300_k_w_per_m_k": 0.95, "at_high_temperature_w_per_m_k": 1.1}, "thermodynamics": {"method": "Our harmonic sums over the same r²SCAN+rVV10 modes of our DFT code, at constant volume.", "known_error": "They weren't checked against measurements. They leave out anharmonicity, expansion, the glass transition and the configurational entropy.", "heat_capacity_j_per_g_k": {"100 K": 0.243, "150 K": 0.37, "200 K": 0.474, "250 K": 0.559, "300 K": 0.63, "400 K": 0.736, "500 K": 0.808, "600 K": 0.856}, "vibrational_entropy_at_300_k_j_per_k_and_mole_of_atoms": 15.8, "zero_point_energy_mev_per_atom": 95.9}, "vibrations": {"method": "Our sums over the same harmonic r²SCAN+rVV10 modes and Allen–Feldman diffusivities of our DFT code, with the cells pooled. A participation ratio is 1 where all atoms share a mode's energy equally.", "known_error": "They weren't checked against measurements. In four cells of various glasses, VASP's wavenumbers agreed within about 5 cm⁻¹ (root mean square). So small a cell describes the lowest band poorly, and overstates a localised mode's participation ratio.", "columns": ["per cent of the modes", "their mean diffusivity in mm²/s", "per cent of the conductivity at 300 K", "their mean participation ratio at Γ", "per cent of the infrared intensity at Γ, by the Born charges of every cell"], "by_wavenumber_per_cm": {"0 to 100": [7.3, 0.802, 21.9, 0.36, 0.3], "100 to 200": [13.8, 0.604, 30.2, 0.42, 1.4], "200 to 300": [12.7, 0.426, 18.3, 0.44, 3.0], "300 to 400": [13.0, 0.328, 12.8, 0.43, 5.9], "400 to 500": [11.3, 0.273, 8.1, 0.41, 9.8], "500 to 600": [6.5, 0.176, 2.6, 0.3, 4.5], "600 to 700": [5.0, 0.177, 1.6, 0.3, 2.8], "700 to 800": [5.7, 0.202, 1.6, 0.24, 5.2], "800 to 900": [4.9, 0.104, 0.6, 0.14, 7.7], "900 to 1000": [5.6, 0.112, 0.5, 0.12, 19.4], "1000 to 1100": [7.9, 0.201, 1.0, 0.19, 27.2], "1100 to 1200": [5.0, 0.269, 0.6, 0.15, 10.5], "1200 to 1300": [1.4, 0.182, 0.1, 0.06, 2.4]}}, "dielectric_response": {"method": "Perturbation theory in r²SCAN+rVV10 by our DFT code, on a shifted 2×2×2 mesh, with the ions' part from the harmonic modes at Γ. One soft mode can dominate that part in a cell, so these are medians over every cell.", "known_error": "These weren't themselves checked against measurements. In 356 oxide cells both constants were a median 2% above those of a method in VASP, whose static constant erred by about 25% against measured oxides. That one was 1.6 to 1.8 times too high for five of nine films with much La or Zr, and only 0.4 to 0.6 of the four highest measured constants, those of Nb₂O₅, SrTa₂O₆, LaLuO₃ and a bismuth borate.", "electronic_dielectric_constant": 2.47, "static_dielectric_constant": 5.57, "mean_born_charges_e": {"Ge": 3.2, "O": -1.71, "Si": 3.27, "Y": 3.51}}, "run_times": ["r²SCAN+rVV10 relaxation, perturbation theory with a field and Allen–Feldman sums in our DFT code, 6 runs (97 to 102 atoms): 429 to 553 s each on 16 vCPUs (AMD EPYC)."]}